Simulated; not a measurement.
{"formula": "ZrAl2", "space_group": "P6_3/mmc", "property": "relaxed structure and ground state", "method": {"name": "r²SCAN", "program": "dft", "in_general": "The crystal is relaxed with density functional theory in a plane-wave PAW code, using r²SCAN, a meta-GGA functional, with spin. DFT starts from a learned potential's guess (PET-MAD or PET-OMat) where that lies near the starting structure, and from the starting structure too where the guess goes far. A few collinear magnetic orders are tried wherever a moment survives, and the relaxation keeps the starting symmetry unless such an order lowers it. All this is at 0 K, for perfectly ordered crystals, without zero-point energy, spin–orbit coupling, a Hubbard U or long-range dispersion forces."}, "values": {"volume_Å3_per_atom": 17.58, "density_g_per_cm3": 4.57, "formation_energy_eV_per_atom": -0.607, "cohesive_energy_eV_per_atom": 4.9, "band_gap_eV": 0.0, "magnetic_order": "none"}, "structure": {"cell": {"a": 5.283, "c": 8.728}, "sites": [["Zr", "4f", "1/3", "2/3", 0.0646], ["Al", "2a", 0, 0, 0], ["Al", "6h", 0.8292, 0.6584, 0.25]], "relaxed_in": "r²SCAN", "starting_structure": "a calculated one from the Materials Project", "before_relaxation": {"space_group": "P6_3/mmc", "cell": {"a": 5.276, "c": 8.739}, "sites": [["Zr", "4f", "1/3", "2/3", 0.0651], ["Al", "2a", 0, 0, 0], ["Al", "6h", 0.8293, 0.6586, 0.25]]}}, "notes_on_the_results": {"notes": ["Relaxed ZrAl₂: space group P6_3/mmc, 12 atoms in the primitive cell, 17.58 Å³ per atom, 4.57 g/cm³", "Neighbours: Zr has 12 Al (9 at 3.10 and 3 at 3.12 Å) and 4 Zr (1 at 3.24 and 3 at 3.25 Å). Al1 has 6 Al at 2.68 Å and 6 Zr at 3.10 Å [icosahedron]. Al2 has 6 Al (2 at 2.58, 2 at 2.68 and 2 at 2.71 Å) and 6 Zr (4 at 3.10 and 2 at 3.12 Å) [icosahedron].", "Formation energy: −0.607 eV per atom, from ω-Zr (space group P6/mmm, lower in r²SCAN than its usual form) and fcc Al (space group Fm-3m).", "Cohesive energy: 4.90 eV per atom, from free atoms. The elements' own are Zr 5.69, Al 3.59. The calculated values leave out spin–orbit coupling, which lowers the cohesive energy of this crystal by 0.04 eV per atom, to 4.86. That estimate has only the changes in the elements' own cohesive energies.", "Magnetism: no moments. No lower state came from starting with parallel spins.", "Band gap (r²SCAN): none, so it is a metal. The density of states at the Fermi level, averaged over about 0.1 eV, is 0.30 per eV per atom."]}, "run_times": {"this_calculation": ["r²SCAN single point, 5 runs (12 atoms): from 5 s (196 k-points, light settings) to 9 s (600 k-points) on 4 vCPUs (AMD EPYC), summing to 34 s.", "r²SCAN relaxation (12 atoms, 245 k-points, 5 steps): 5 s on 16 vCPUs (AMD EPYC).", "r²SCAN single point with band energies (12 atoms, 320 k-points, bands at 112 k-points): 18 s on 4 vCPUs (Intel Xeon 6975P-C).", "Together these used 4.8 vCPU-minutes."]}}